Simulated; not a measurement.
{"formula": "Li2MgNpS4", "space_group": "P2/m", "property": "relaxed structure and formation energy", "method": {"name": "r²SCAN", "program": "dft", "known_error": "On compounds of Pa to Cm in our tests, with or without rVV10, it missed over 50 measured formation enthalpies by 0.07 to 0.08 eV per atom and 147 volumes by 2.2% on average."}, "notes": ["A learned potential took the relaxation's first steps, and DFT finished it. No distortion of lower symmetry was looked for, except any that an order of spins or orbitals brings, so the crystal may be unstable against one.", "The values with spin–orbit coupling rest on a further run, with no atom moved and the spins started along c. All the others leave it out. With Pa to Cm we haven't tested the coupling's effect on the formation energy against measurement, and it can differ much between functionals and between programs.", "The hull is built from a list of measured and predicted phases of these elements, in the same method. Most of those were relaxed by a learned potential and then loosely by DFT, which in a few left the potential's cell as it was.", "In our tests the cohesive energies of Th to Cm missed by up to 1 eV per atom.", "A label such as Li1 counts that element's sites, in the structure's order.", "The formation energy is relative to bcc Li, hcp Mg, α-Np and orthorhombic S₈.", "Our list of phases has no other structure of this formula, so none was compared.", "A partly filled 5f shell has several states in r²SCAN, and a calculation can end in one that is up to 0.1 eV per atom above the lowest, with another gap and another ranking of the magnetic orders.", "The moments on neptunium are the spins alone, without the orbital moment, which opposes the spin and is usually as large or larger. The real moments on neptunium, and their order, may be quite different, or they may vanish.", "Neptunium has no stable isotope, so this crystal is radioactive.", "r²SCAN can choose the wrong magnetic order, or give one to a crystal that really has none."], "values": {"formation_energy_eV_per_atom": -1.7, "energy_above_hull_meV_per_atom": 5, "cohesive_energy_eV_per_atom": 4.33, "band_gap_eV": 1.21, "gap_is_direct": false, "least_direct_gap_eV": 1.36, "density_g_per_cm3": 4.33, "volume_Å3_per_atom": 19.33, "magnetic_order": "antiferromagnetic", "kind_of_order_is_decided_in_this_method": true, "net_moment_μB_per_formula_unit": 0.0, "formation_energy_with_spin_orbit_eV_per_atom": -1.698, "band_gap_with_spin_orbit_eV": 1.11, "dimensions_of_bonding": 3, "is_polar": false, "nearest_neighbours_Å": {"Mg–S": 2.63, "Np–S": 2.64, "Li–S": 2.65}, "neighbours": {"Li1": "6 S (2 at 2.65 and 4 at 2.70 Å) [LiS₆ octahedron]", "Li2": "6 S (2 at 2.65 and 4 at 2.76 Å) [LiS₆ octahedron]", "Mg": "6 S (2 at 2.63 and 4 at 2.65 Å) [MgS₆ octahedron, angles 86 to 94°]", "Np": "6 S (2 at 2.64 and 4 at 2.71 Å) [NpS₆ octahedron]", "S1": "1 Np at 2.64 Å, 3 Li (1 at 2.65 and 2 at 2.76 Å) and 2 Mg at 2.65 Å", "S2": "1 Mg at 2.63 Å, 3 Li (1 at 2.65 and 2 at 2.70 Å) and 2 Np at 2.71 Å"}, "shortest_distances_of_other_pairs_Å": {"Li–Mg": 3.78, "Li–Np": 3.78, "Li–Li": 3.78, "Mg–Np": 3.78, "Mg–Mg": 3.87, "Np–Np": 3.87}, "lowest_mixture_of_other_formulas": [{"formula": "Li2NpS3", "space_group": "Cmmm", "share_of_atoms": 0.75, "formation_energy_eV_per_atom": -1.715, "structure_is_from": "our own calculations"}, {"formula": "MgS", "space_group": "Fm-3m", "share_of_atoms": 0.25, "formation_energy_eV_per_atom": -1.677, "structure_is_from": "the Materials Project"}], "energy_above_that_mixture_meV_per_atom": 5}, "structure": {"cell": {"a": 6.502, "b": 3.869, "c": 6.497, "beta": 108.89}, "sites": [["Li", "1a", 0, 0, 0], ["Li", "1e", 0.5, 0.5, 0], ["Mg", "1f", 0, 0.5, 0.5], ["Np", "1g", 0.5, 0, 0.5], ["S", "2m", 0.2404, 0, 0.7394], ["S", "2n", 0.2475, 0.5, 0.2492]], "relaxed_in": "r²SCAN", "before_relaxation": {"source": "a calculated one from the Alexandria database", "space_group": "P2/m", "cell": {"a": 6.489, "b": 3.844, "c": 6.504, "beta": 109.25}, "sites": [["Li", "1a", 0, 0, 0], ["Li", "1e", 0.5, 0.5, 0], ["Mg", "1f", 0, 0.5, 0.5], ["Np", "1g", 0.5, 0, 0.5], ["S", "2m", 0.2428, 0, 0.7405], ["S", "2n", 0.2485, 0.5, 0.2492]]}}, "notes_on_the_results": {"notes": ["Through its 6 S, Li1 shares edges with 6 Li, 4 Mg and 2 Np, and corners with 6 Np. Through its 6 S, Li2 shares edges with 6 Li, 2 Mg and 4 Np, and corners with 6 Mg. Through its 6 S, Mg shares edges with 6 Li, 2 Mg and 4 Np, and corners with 6 Li. Through its 6 S, Np shares edges with 6 Li, 4 Mg and 2 Np, and corners with 6 Li.", "Its gap is called direct or indirect in the zone of the magnetic cell, which is twice as large as the crystal's primitive cell and folds its bands. r²SCAN puts the filled 5f levels of neptunium too high and the empty ones too low, so the real gap may be much wider than r²SCAN's."]}, "run_times": {"relaxation_and_ground_state": ["The learned potential PET-OMat, first guess at the structure, which DFT may not use (8 atoms): 7 s on 4 vCPUs (Intel Xeon).", "r²SCAN single point, 17 runs: from 8 s (8 atoms, 54 k-points, light settings) to 4.1 min (16 atoms, 30 k-points, spin-polarised, light settings) on 4 vCPUs (Intel Xeon), summing to 28 min.", "r²SCAN single point, 4 runs (spin-polarised): from 34 s (8 atoms, 240 k-points) to 60 s (32 atoms, 20 k-points, light settings) on 16 vCPUs (Intel Xeon), summing to 3.0 min.", "r²SCAN relaxation (8 atoms, 54 k-points, spin-polarised, 6 steps): 2.2 min on 4 vCPUs (Intel Xeon).", "r²SCAN single point with band energies, 3 runs (16 atoms, 120 k-points, spin-polarised): from 45 s (bands at 49 k-points) to 85 s (bands at 86 k-points) on 16 vCPUs (Intel Xeon), summing to 3.2 min.", "r²SCAN single point with band energies (16 atoms, 24 k-points, bands at 12 k-points, spin-polarised): 1.7 min on 4 vCPUs (Intel Xeon).", "r²SCAN+SOC single point with band energies (16 atoms, 24 k-points, bands at 12 k-points): 1.7 min on 16 vCPUs (Intel Xeon).", "Together these used 4.2 vCPU-hours."]}}